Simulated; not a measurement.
{"formula": "Sr3ZnPdO6", "space_group": "R-3c", "property": "point defect", "of": {"defect": "N on O's site"}, "method": {"name": "r²SCAN supercell at one k-point, searched from several starting structures in PBEsol, corrected for its size, and set against HSE06's band edges", "program": "VASP 6.6.1, with our DFT code for the band edges and the permittivity, and pydefect 0.10.1 for the correction", "known_error": "Twenty-four acceptors' levels were 0.26 eV from measured ones on average, and mostly too deep; formation energies were 0.5 eV off for Schottky and Frenkel pairs, nearly all in halides, and a like calculation of neutral oxygen vacancies was 0.8 eV off."}, "notes": ["Charges from +3 to −1 were calculated, in a supercell of 66 atoms whose images lie 9.6 Å apart. There, at one mean-value k-point, away from Γ, VASP relaxed 18 defect structures with PBEsol, and then, with r²SCAN, the best at each charge that the defect held. A relaxation stops, often at its first step in the second functional, once it is predicted to gain under 4 meV more in the first or 8 meV in the second, and that gain is counted. One that runs out of steps may have up to 50 meV left. The size correction (after Kumagai and Oba) uses a static permittivity of 13.1 to 14.1 by axis.", "N₂ and O₂ are taken as no richer than at 1000 K and 1 bar, and all else is at 0 K.", "The remaining notes are on the crystal's structure and ground state.", "The gap of an oxide of Zn, Cd, In or tetravalent Sn in r²SCAN is often half the real one."], "caution": "Some of these results are doubtful; see the notes after them.", "values": {"host_band_gap_eV": 3.83, "stable_charges": [2, 1, 0, -1], "transition_levels": [{"charges": "+2/+1", "above_valence_band_eV": 0.7, "below_conduction_band_eV": 3.12}, {"charges": "+1/0", "above_valence_band_eV": 1.12, "below_conduction_band_eV": 2.7}, {"charges": "0/-1", "above_valence_band_eV": 2.15, "below_conduction_band_eV": 1.67}], "formation_energy_with_fermi_level_at_valence_band_top_eV": {"+2": 2.37, "+1": 3.08, "0": 4.2, "-1": 6.35}, "formation_energy_with_fermi_level_in_mid_gap_eV": 4.2, "growth_for_these_energies": {"favours_the_defect": "most", "chemical_potentials_from_elements_at_0_K_eV": {"N": -1.03, "O": -1.25}, "in_equilibrium_with": ["N₂ gas at 1000 K and 1 bar", "solid Sr₂PdO₃ from the Materials Project", "solid SrZnO₂ from the Materials Project"]}, "unpaired_electrons": {"+2": 1, "+1": 2, "0": 1, "-1": 0}, "capture_of_a_carrier": {"charge_before": -1, "captures": "hole", "zero_phonon_line_eV": 2.15, "relaxation_energy_eV": 0.68, "mean_phonon_energy_meV": 47, "huang_rhys_factor": 14.5, "classical_barrier_to_nonradiative_capture_eV": 0.8, "emission_peak_if_radiative_eV": 1.47, "emission_width_at_300_K_eV": 0.49}}, "structure": {"cell": {"a": 9.607, "c": 11.12}, "sites": [["Sr", "18e", 0.3658, 0, 0.25], ["Zn", "6a", 0, 0, 0.25], ["Pd", "6b", 0, 0, 0], ["O", "36f", 0.0211, 0.1731, 0.3871]], "relaxed_in": "r²SCAN", "starting_structure": "a guess, made by putting other elements into another crystal's structure, and relaxing or resizing it with learned potentials"}, "ground_state": {"method": "r²SCAN", "program": "our DFT code", "energy_above_hull_meV_per_atom": 0, "magnetic_order": "none"}, "notes_on_the_results": {"notes": ["Aligned by the mean electrostatic potential, HSE06's valence-band top lies 0.95 eV below r²SCAN's, and its conduction-band bottom 0.44 eV above r²SCAN's, whose gap is 2.43 eV with the supercell's settings. Unless it is said below, a deep level stays put while those edges move, so its depth changes by that edge's shift.", "At a charge of −1, it has 1 Zn at 1.99 Å, 1 Pd at 2.02 Å and 4 Sr at 2.47 to 2.69 Å, where O had 1 Pd at 2.01 Å, 1 Zn at 2.19 Å and 4 Sr at 2.48 to 2.71 Å. At a charge of 0, with one unpaired electron and 78% of the atoms' spin on one N, it has 1 Pd at 1.97 Å, 1 Zn at 2.07 Å and 4 Sr at 2.61 to 2.80 Å, where O had 1 Pd at 2.01 Å, 1 Zn at 2.19 Å and 4 Sr at 2.48 to 2.71 Å. At a charge of +1, with two unpaired electrons and 62% of the atoms' spin on one N, it has 1 Pd at 1.91 Å, 1 Zn at 2.17 Å and 4 Sr at 2.66 to 2.83 Å, where O had 1 Pd at 2.01 Å, 1 Zn at 2.19 Å and 4 Sr at 2.48 to 2.71 Å. At a charge of +2, with one unpaired electron and 45% of the atoms' spin on one N, it has 1 O at 1.36 Å, 1 Zn at 2.00 Å, 1 Pd at 2.01 Å and 1 Sr at 2.50 Å, where O had 1 Pd at 2.01 Å, 1 Zn at 2.19 Å and 4 Sr at 2.48 to 2.71 Å (of which 3 Sr are now 3.03 to 3.79 Å away), and lies 1.2 Å off the site.", "At a charge of −1 the defect can capture a hole from the valence-band top, which frees 2.15 eV. The atoms then move, by 2.3 amu^½ Å in mass-weighted distance, and give 0.68 eV to phonons, so the emission peaks at 1.47 eV. Of that relaxation, 0.29 eV is the correction for the cell's size, mostly for the ions' polarisation beyond it. The motion and its forces are only those within the cell. By the forces that set off that motion, the phonons' mean energy is 47 meV, and so the Huang–Rhys factor is 15. That makes the band 0.42 eV wide at half its height in the cold, and 0.49 eV at 300 K. The two states' parabolas cross 0.80 eV up, which is the classical barrier to capture without light. Any error in HSE06's gap passes into these energies. Stiff modes rule the phonons' mean energy, so the Huang–Rhys factor is a lower bound. The hole is taken from its band's edge, though by this method it first traps itself in this crystal, by perhaps 0.23 eV, which would lower the zero-phonon line by as much. In our tests in GaN, this method's emission peaks were 0.15 to 0.9 eV too low.", "With the Fermi level at the valence-band top, the formation energy is 4.05 eV at a charge of +3. By these runs that charge is never stable, and in a larger cell the defect may not keep it.", "The level (+2/+1) lies inside r²SCAN's own valence band, and would leave the gap if it moved with that edge to HSE06's. Each charge's spin was chosen at a k-point that splits degenerate levels, and in PBEsol unless another came close there, so a higher one may be the true one. Only the nearest neighbours are listed, so longer bonds may be left out. In such a compound of Pd, HSE06's gap may be too wide as well as too narrow, and the levels' depths err with it. The edges' error also passes into the formation energies of charged states, and of those with a shallow or localised carrier."]}, "run_times": {"this_property": ["Our DFT code, r²SCAN single point (22 atoms, 32 k-points): 18 s on 4 vCPUs (Intel Xeon).", "Our DFT code, HSE06 single point with band energies (22 atoms, 32 k-points, bands at 1 k-point): 82 s on 16 vCPUs (Intel Xeon).", "Our DFT code, r²SCAN single point with band energies (22 atoms, 80 k-points, bands at 4 k-points): 24 s on 4 vCPUs (Intel Xeon).", "Our DFT code, r²SCAN DFPT Γ-point phonons, permittivity and Born charges with their ground state (22 atoms, 54 k-points, further k-points of its own for the field's response): 45 s on 16 vCPUs (AMD EPYC).", "pydefect, finite-size charge corrections, 21 runs: 2 to 4 s each on 4 vCPUs (AMD EPYC), summing to 57 s.", "Its runs, timed or not, include those on the perfect crystal, and any on an element, but not those behind its hull of competing phases."]}}